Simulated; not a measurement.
{"formula": "Ti2Co", "space_group": "Cmcm", "property": "optical response and colour of a metal", "method": {"name": "r²SCAN", "program": "dft", "known_error": "In our tests on 21 metals, its reflectance near 633 nm missed the measured one by 4 percentage points in the median, but by 19 to 28 in copper, TiN and AuAl₂, and in an earlier test by 38 in VN."}, "notes": ["The spectrum is that of independent particles, without local fields or spin–orbit coupling. The free electrons' damping isn't calculated, but taken as 0.1 eV. The transitions between bands are smeared by 0.1 eV, and their lifetimes, which would smooth peaks and dips, are left out.", "A reflectance is a flat surface's at normal incidence, and the colour is that of its mirror reflection in daylight. They and ε are means over polarisations. The film is free-standing and has that mean ε, and the sunlight is AM1.5G. The sphere is far smaller than the wavelength, and a value for a range is a mean over photon energy. The dip is the lowest clear local minimum from 390 to 750 nm, and its place is only rough.", "The lowest plasmon is taken as the first energy at which ε₁ rises through zero with an ε₂ under 2, or under 5 if that zero is sharp. The strongest peak of energy loss can lie far higher. Over 8 eV ε₁ often grazes zero, so the plasmon can be many eV wide, and another zero could have counted. Its energy hasn't been tested against measurement.", "The remaining notes are on the crystal's structure and ground state.", "r²SCAN puts the magnetic metals Cr, Fe and Co too low in energy beside many of their compounds, so one that has been made can seem unstable, most of all where that element is among its competing phases."], "caution": "The crystal's structure or ground state is in some doubt; see the notes after the results.", "structure": {"cell": {"a": 5.058, "b": 8.301, "c": 8.245}, "sites": [["Ti", "4a", 0, 0, 0], ["Ti", "4c", 0, 0.2143, 0.25], ["Ti", "8f", 0, 0.335, 0.571], ["Co", "8g", 0.2472, 0.4509, 0.25]], "relaxed_in": "r²SCAN", "starting_structure": "a calculated one from the Open Quantum Materials Database"}, "values": {"unscreened_plasma_energy_of_free_electrons_eV": 2.47, "least_unscreened_plasma_energy_over_polarisations_eV": 2.3, "polarisation_of_plasmon_and_onset": "along b", "lowest_plasmon_eV": 10.95, "interband_onset_eV": null, "reflectance_percent": {"450 nm": 53, "550 nm": 54, "633 nm": 57, "650 nm": 57}, "permittivity_at_633_nm": {"ε1": 2.1, "ε2": 26}, "dip_in_reflectance": {"wavelength_nm": 520, "reflectance_percent": 53}, "interband_ε2": {"0.5 eV": 56, "0.75 eV": 49, "1 eV": 46, "1.25 eV": 41, "1.5 eV": 35, "2 eV": 25, "3 eV": 21, "5 eV": 8.4}, "colour_CIELAB": {"L*": 79, "a*": 2, "b*": 1, "C*": 2}, "sunlight_absorbed_by_an_opaque_piece_percent": 41, "daylight_through_a_10_nm_film_percent": 19, "width_of_hyperbolic_range_eV": 0.0, "absorption_of_a_small_sphere_in_water_um2_per_um3": {"400 to 700 nm": 11, "700 to 1350 nm": 3.7}, "mean_interband_ε2_from_800_to_2500_nm": 45}, "ground_state": {"method": "r²SCAN", "program": "dft", "energy_above_hull_meV_per_atom": 82, "magnetic_order": "none"}, "notes_on_the_results": {"notes": ["The free electrons' plasma energy is 2.47 eV (2.5 along a, 2.6 along b and 2.3 along c). The plasmon is given for light polarised along b, where the crystal conducts best. That polarisation's ε₁ first rises through zero at 0.40 eV, but with an ε₂ of 79 that is too damped to count as a plasmon. The lowest zero that is sharp, or has little loss, is the plasmon at 10.95 eV.", "For light polarised along b, the ε₂ of the transitions between bands is already over 1 at 0.3 eV, the lowest energy that is looked at, so no onset is given. A clear window, in which it stays under 1 just above the plasmon, is looked for only where the plasmon lies under 5 eV.", "At 633 nm, depending on the polarisation, it reflects 59% along a, 55% along b and 56% along c, a contrast of 3 points by the unrounded values.", "The absorption of a small sphere of it in water has no strong, clear peak between 0.5 and 5 eV, but rises to 56 μm² per μm³ by 5 eV. The sphere's plasmon needs ε₁ near −3.5 and a small ε₂.", "From 2.85 eV to 3.35 eV, ε₁ is negative for one polarisation and positive for another, and that is the widest of several such stretches. But to count as hyperbolic it has to be larger in size than ε₂ in both, and no such range is 0.05 eV wide. Within that stretch it comes nearest at 3.06 eV, where ε is −2.2 + 19i along a, 0.28 + 22i along b and 2.4 + 21i along c.", "The remaining notes are on the crystal's structure and ground state.", "Another structure of this formula, one built by analogy with a form of Ti₂Rh, in space group I4/mmm, lies 68 meV per atom below the crystal.", "Another structure of this formula, one from the Materials Project in space group Fd-3m, lies 17 meV per atom below the crystal."]}, "run_times": {"this_property": ["r²SCAN single point with independent-particle optics (12 atoms, 360 k-points, 180-point k-mesh for the optics, 198 bands, k·p interpolation between the k-points): 4.1 min on 4 vCPUs (Intel Xeon)."]}}